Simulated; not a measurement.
{"material": "amorphous Zn₄₆Ga₃₅Sn₁₉ oxide", "nominal_atomic_percent": {"Ga": 14.8, "O": 57.72, "Sn": 8.03, "Zn": 19.45}, "how_its_cells_were_made": "The learned potential PET-MAD-S 1.6 cooled 6 melts of about 99 atoms (starting temperature 3000 to 3900 K) at 67 to 210 K/ps, with its pressure corrected to DFT's, to 45% of their starting temperature, and then to 300 K in a few ps. VASP, in r²SCAN+rVV10 without spin, then relaxed each glass's atoms and volume at 0 K. Springs kept the hot anions from pairing. So fast a quench leaves more disorder than a real glass has, and the composition may really crystallise or unmix.", "cell": "Number 4 of 6. One cell's values scatter about the glass's.", "atoms_in_the_cell": {"Ga": 14, "O": 56, "Sn": 8, "Zn": 19}, "structure": {"method": "A learned potential's quench, last relaxed in r²SCAN+rVV10 by our DFT code.", "cubic_cell_side_angstrom": 10.486, "positions_angstrom": {"Ga": [[5.17, 2.03, 7.62], [7.88, 2.92, 2.42], [2.98, 3.56, 0.9], [8.18, 7.44, 2.09], [4.14, 0.51, 10.4], [8.02, 0.33, 7.84], [2.67, 0.41, 7.24], [2.27, 6.24, 2.09], [4.2, 4.14, 5.49], [1.14, 0.39, 4.4], [1.56, 3.49, 3.69], [4.43, 7.83, 10.08], [9.27, 2.08, 9.94], [3.4, 6.84, 6.92]], "O": [[7.49, 3.43, 4.26], [6.38, 0.79, 7.01], [8.73, 6.28, 0.66], [10.32, 9.9, 3.57], [3.51, 6.8, 8.87], [3.71, 1.91, 1.22], [2.33, 0.86, 9.01], [3.65, 5.03, 1.7], [9.31, 4.19, 2.65], [10.42, 0.96, 0.52], [2.66, 10.07, 0.87], [7.06, 8.68, 5.65], [6.24, 7.5, 10.39], [6.89, 6.32, 3.0], [8.67, 0.58, 5.85], [8.66, 8.89, 0.77], [1.43, 3.09, 1.86], [1.95, 7.54, 6.07], [3.48, 2.05, 6.92], [8.67, 3.28, 6.94], [4.71, 5.58, 4.39], [2.84, 4.08, 9.64], [5.58, 1.06, 4.14], [0.48, 2.17, 4.46], [3.34, 3.13, 4.2], [6.17, 4.54, 9.13], [1.07, 0.3, 6.26], [10.08, 5.32, 5.59], [7.55, 9.01, 8.24], [0.91, 3.31, 7.06], [5.69, 3.4, 6.43], [0.69, 6.16, 8.18], [8.14, 3.09, 0.51], [3.6, 7.53, 1.2], [6.0, 3.33, 1.96], [0.41, 8.66, 9.18], [4.76, 8.67, 3.79], [0.97, 6.1, 0.77], [8.36, 5.88, 8.13], [5.01, 1.92, 9.43], [3.82, 9.69, 6.59], [10.21, 3.73, 9.56], [2.76, 0.16, 3.63], [7.62, 8.95, 3.12], [5.58, 10.21, 1.09], [3.44, 4.98, 6.94], [1.82, 7.77, 3.14], [1.54, 5.32, 3.65], [9.82, 8.13, 5.94], [9.42, 6.97, 3.52], [5.12, 7.35, 6.64], [8.1, 1.13, 2.69], [7.32, 5.98, 5.67], [9.75, 1.08, 8.27], [4.83, 9.49, 9.28], [7.67, 0.77, 9.67]], "Sn": [[8.74, 9.34, 4.71], [0.65, 6.85, 4.66], [10.0, 4.68, 7.7], [10.16, 1.92, 6.4], [5.9, 7.2, 4.73], [6.94, 9.43, 10.22], [8.52, 5.16, 4.24], [3.26, 9.02, 2.48]], "Zn": [[10.07, 7.48, 10.37], [1.89, 5.85, 9.59], [9.94, 4.64, 0.87], [5.61, 9.19, 7.31], [7.33, 5.93, 9.85], [6.28, 2.97, 10.46], [2.24, 2.84, 8.33], [4.4, 4.9, 8.67], [0.62, 8.0, 7.46], [1.7, 1.21, 1.4], [9.34, 10.45, 1.83], [8.1, 7.44, 6.98], [0.68, 10.45, 9.5], [7.06, 4.59, 7.17], [6.49, 0.03, 2.75], [4.39, 10.31, 4.92], [6.93, 1.94, 5.32], [5.39, 5.06, 2.6], [4.62, 2.26, 2.96]]}}, "density": {"method": "The volume that VASP's r²SCAN+rVV10 gave after the learned potential's quench.", "known_error": "It was 4% from the measured density (root mean square) in 45 oxide glasses and dense films.", "g_per_cm3": 5.85}, "thermal_conductivity": {"method": "Calculated by the harmonic theory of Allen and Feldman, in r²SCAN+rVV10 without spin, by our plane-wave PAW DFT code. That relaxed the cell's atoms again at its volume, to 0.003 eV/Å, and found its force constants by perturbation theory, at 500 eV and Γ. They were interpolated to 4×4×4 wavevectors, with the long-ranged forces of the Born charges. A mode's diffusivity sums its couplings to the others by the heat flux, and we gave that sum's delta function a Gaussian's standard deviation of 1.1 meV, which is four spacings of the lower half of the modes. The modes have Bose–Einstein statistics, and the structure is frozen at every temperature. Anharmonicity, the long free paths of sound waves, any electrons' heat and a film's interfaces are left out.", "known_error": "It usually reads low, and it failed its check on films. For about 55 bulk oxide glasses at room temperature, it gave a median 0.8 of the measured value, and 0.65 to 1.1 for eight in ten. About a quarter of those were measured as diffusivities, which we multiplied by our own heat capacities. For 19 oxide and nitride films the median was 0.8 too, but that range was 0.5 to 1.6, and it predicted the changes between one laboratory's films no better than assuming none. In–Zn and In–Ga–Zn oxides read 0.45 to 0.75, and no oxide of Hf or Zr could be checked. Other temperatures are nearly unchecked, and the cold values can be much lower still, as Si₃N₄'s was at 100 K.", "at_300_k_w_per_m_k": 0.825, "along_x_y_and_z_at_300_k_w_per_m_k": [0.77, 0.827, 0.877], "by_temperature_w_per_m_k": {"100 K": 0.457, "150 K": 0.604, "200 K": 0.705, "250 K": 0.776, "300 K": 0.825, "400 K": 0.884, "500 K": 0.917, "600 K": 0.936}}, "dielectric_response": {"method": "Perturbation theory in r²SCAN+rVV10 by our DFT code, on a shifted 2×2×2 mesh, with the ions' part from the harmonic modes at Γ. One soft mode can dominate that part in a cell.", "known_error": "These weren't themselves checked against measurements. In 356 oxide cells both constants were a median 2% above those of a method in VASP, whose static constant erred by about 25% against measured oxides. That one was 1.6 to 1.8 times too high for five of nine films with much La or Zr, and only 0.4 to 0.6 of the four highest measured constants, those of Nb₂O₅, SrTa₂O₆, LaLuO₃ and a bismuth borate.", "electronic_dielectric_constant": 4.02, "static_dielectric_constant": 13.2, "mean_born_charges_e": {"Ga": 2.95, "O": -2.04, "Sn": 3.97, "Zn": 2.15}}, "notes_on_the_results": {"remarks": ["1 of the 6 melts showed Bragg peaks at first, and ended amorphous only when cooled again, faster."]}, "run_times": ["r²SCAN+rVV10 relaxation, perturbation theory with a field and Allen–Feldman sums in our DFT code (97 atoms): 606 s on 16 vCPUs (AMD EPYC)."]}